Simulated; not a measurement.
{"formula": "Cs2GeS3", "space_group": "C2/m", "property": "orbital make-up of the electronic states", "method": {"name": "r²SCAN+rVV10, with Löwdin's projections of the states", "program": "our DFT code", "known_error": "In our tests on 61 crystals, our DFT code and VASP agreed within 0.05 eV on a centre and 1 point on a share nine times in ten, but another choice of orbitals often changes a share by 10 to 60% of itself, and typically moves a centre by 0.1 eV, or by 0.3 for an early metal's d and 0.7 for a metal's p."}, "notes": ["Our DFT code projects the states on free atoms' orbitals, made orthogonal by Löwdin's method, and our own script averages over energy, so counts and shares are approximate.", "A shell's centre is the mean energy of the middle 80% of its filled states, over all its element's atoms, and its marks are the means around their 10% and 90% points. Its count includes its share of the bonds, so a formally empty shell has one too.", "Energies are from the valence-band top, and states are counted down to −17 eV. A shell may have gaps between its marks, so its centre is a mean and needn't be a level. Weight in a distant band can pull a mark far out, and the centre too.", "The shares of the highest filled and the lowest empty state are means over any states that are degenerate with them. Those within 0.3 eV can differ, since a flatter band nearby can outweigh that state.", "The rest of the states lies in shells that aren't named, such as most elements' outer s, or in no orbital, as between the atoms. Most metals' empty p shells aren't projected on, so their neighbours' counts and shares take in part of that weight.", "The empty d shell of Cs isn't projected on, so the other atoms' shares take in part of that weight.", "These states are calculated without spin–orbit coupling, which would split Cs 5p.", "The remaining notes are on the crystal's structure and ground state.", "The gap in r²SCAN+rVV10 is typically 20 to 30% too narrow, by our tests."], "structure": {"cell": {"a": 13.687, "b": 7.159, "c": 9.911, "beta": 124.47}, "sites": [["Cs", "4i", 0.0798, 0, 0.3576], ["Cs", "4i", 0.2997, 0, 0.1835], ["Ge", "4i", 0.3847, 0, 0.819], ["S", "4g", 0, 0.2659, 0], ["S", "4i", 0.2111, 0, 0.7753], ["S", "4i", 0.3912, 0, 0.6065]], "relaxed_in": "r²SCAN+rVV10", "starting_structure": "a calculated one, made by putting other elements into a structure from the Materials Project or the Crystallography Open Database and relaxing it with the learned potential PET-OMat"}, "values": {"filled_shells": {"Cs 5p": {"electrons_per_atom": 6.0, "centre_eV": -7.4, "lower_mark_eV": -7.7, "upper_mark_eV": -7.1}, "Ge 4s": {"electrons_per_atom": 1.2, "centre_eV": -9.47, "lower_mark_eV": -14.0, "upper_mark_eV": -5.9}, "Ge 4p": {"electrons_per_atom": 2.2, "centre_eV": null, "lower_mark_eV": null, "upper_mark_eV": -2.2}, "S 3p": {"electrons_per_atom": 4.9, "centre_eV": -1.37, "lower_mark_eV": -4.7, "upper_mark_eV": -0.2}}, "shares_within_0.3_eV_of_the_valence_band_top_percent": {"S 3p": 96, "the rest": 3}, "shares_within_0.3_eV_of_the_conduction_band_bottom_percent": {"S 3p": 45, "Ge 4s": 29, "Ge 4p": 9, "the rest": 17}, "shares_of_the_highest_filled_state_percent": {"S 3p": 98, "the rest": 2}, "shares_of_the_lowest_empty_state_percent": {"S 3p": 38, "Ge 4s": 28, "Ge 4p": 11, "the rest": 23}}, "ground_state": {"method": "r²SCAN+rVV10", "program": "our DFT code", "energy_above_hull_meV_per_atom": 0, "magnetic_order": "none"}, "notes_on_the_results": {"notes": ["Part of Ge 4p lies far down, among the s bands, which pull its lower mark down to −12.0 eV, and can pull its centre too, which comes out at −5.71 eV, so neither is given as a value.", "The highest energy at which Cs 5p holds most of the states is −7.17 eV, and the next band begins 0.30 eV above that."]}, "run_times": {"this_property": ["Our DFT code, r²SCAN+rVV10 single point with density of states (12 atoms, 4×4×4 k-mesh, 9×9×9 k-mesh for the density of states): 71 s on 16 vCPUs (Intel Xeon)."]}}